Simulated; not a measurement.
{"formula": "CoCuMnSn", "space_group": "Fm-3m", "property": "random alloy", "of": {"alloy": "(Co1-xCux)2MnSn", "x": 0.5}, "method": {"name": "r²SCAN on a special quasirandom cell of 64 atoms, at 0 K and without the entropy of mixing", "program": "The DFT code, and icet 4.0 for the arrangement", "known_error": "We have no test on such alloys, and in our tests on eight alloys of two metals, the mixing energy missed the measured or fitted one by 17 meV per atom on average, and by 48 in Cu–Au."}, "notes": ["In our tests on metals, r²SCAN made strong magnets' moments 14% too large on average, and gave moments to many that have no magnetic order, which can also shift a mixing energy.", "The distances are means over each shared site's 8 nearest atoms.", "r²SCAN puts the magnetic metals Cr, Fe and Co too low in energy beside many of their compounds, so one that has been made can seem unstable, most of all where that element is among its competing phases. In our tests, the formation energies of CoSb, Co₂P, Zr₂Co, HfCo₂, FeGe, FeSi and Cr₃Si lay about 0.1 to 0.2 eV per atom above measured ones, but those of Pt's alloys with Cr or Fe (CrPt₃, FePt, FePt₃ and Fe₃Pt) lay about as far below. r²SCAN puts grey tin, the reference for Sn, about 0.1 eV per atom too far below white tin, the metal (against the real difference in Mehl et al., arXiv:2010.07168). So a metal's formation energy can be about 0.1 eV too high for each Sn atom, as our fit to measured intermetallics also finds, with a wide scatter. That changes its energy above the hull only where elemental Sn is a competing phase."], "structure": {"cell": {"a": 6.097}, "sites": [[{"Co": 0.5, "Cu": 0.5}, "8c", 0.25, 0.25, 0.25], ["Mn", "4a", 0, 0, 0], ["Sn", "4b", 0.5, 0.5, 0.5]], "relaxed_in": "r²SCAN", "starting_structure": "one between the relaxed Co2MnSn and Cu2MnSn, both begun in the structure of Co2MnSn, which is a measured one from the Crystallography Open Database"}, "values": {"mixing_energy_meV_per_atom": 1.8, "interaction_parameter_eV_per_shared_site": 0.014, "formation_energy_eV_per_atom": -0.062, "net_spin_moment_μB_per_atom": 1.3, "mean_sizes_of_spin_moments_in_atomic_spheres_μB": {"Co": 1.47, "Mn": 3.74}, "density_g_per_cm3": 8.68, "volume_Å3_per_atom": 14.17, "volume_above_vegards_law_percent": 1.1, "mean_nearest_neighbour_distances_Å": {"Co–Mn": 2.62, "Co–Sn": 2.63, "Cu–Mn": 2.66, "Cu–Sn": 2.65}}, "ground_state": {"method": "r²SCAN", "program": "dft", "energy_above_hull_meV_per_atom": 39}, "notes_on_the_results": {"notes": ["By a learned potential, Cu2MnSn would distort in this structure and gain 16 meV per atom. Its energy and volume leave that out, while the alloy's cell was free to distort, so the mixing energy may be too low, and the departure from Vegard's law may be the distortion's.", "Among measured and predicted phases the hull is of Co2MnSn (Fm-3m), Mn2Co (I4/mmm), Cu and Sn, and lies 37 meV per atom below the end members in this structure, from which the mixing energy is taken.", "The mixing energy takes the end members on the cell's own k-points, and would be 1.8 meV per atom with them on their usual meshes. In our tests on small cells of metals, the k-points left errors of up to 4 meV per atom in the mixing energy.", "The cell's spins were started in the ferromagnetic order that was found for Co2MnSn, but any on Cu as they lie in Cu2MnSn. No other start was tried, so a lower state may exist, and a real alloy's spins may be disordered. The mixing energy is taken from each end member's own lowest state, which for Cu2MnSn is ferromagnetic.", "The structure is the supercell's average, in Co2MnSn's symmetry, and the atoms lie up to 0.12 Å from its sites. A learned potential took the relaxation's first steps, and DFT finished it.", "The formation energy is relative to ferromagnetic fcc Co (lower in r²SCAN than its usual form), fcc Cu, antiferromagnetic δ-Mn (lower in r²SCAN than its usual form) and grey Sn.", "Another structure of this formula, one from the Materials Project in space group F-43m, lies 63 meV per atom above the crystal."]}, "run_times": {"this_property": ["r²SCAN single point, 10 runs (spin-polarised): from 4 s (4 atoms, 6×6×6 k-mesh) to 51 s (8 atoms, 864 k-points) on 4 vCPUs, summing to 3.0 min.", "r²SCAN relaxation, 4 runs (spin-polarised): from 6 s (4 atoms, 9×9×9 k-mesh, 4 steps) to 2.0 min (8 atoms, 392 k-points, 9 steps) on 4 vCPUs, summing to 2.9 min.", "r²SCAN relaxation (16 atoms, 200 k-points, spin-polarised, 5 steps): 18 s on 16 vCPUs (AMD EPYC).", "r²SCAN single point, 2 runs (spin-polarised, light settings): 29 s (4 atoms, 1,024 k-points) and 2.6 min (8 atoms, 512 k-points) on 4 vCPUs (Intel Xeon).", "r²SCAN single point with band energies (4 atoms, 16×16×16 k-mesh, bands at 145 k-points, spin-polarised): 16 s on 4 vCPUs (Intel Xeon 6975P-C).", "r²SCAN single point with density of states (4 atoms, 14×14×14 k-mesh, spin-polarised): 5 s on 16 vCPUs (AMD EPYC).", "r²SCAN+SOC single point with density of states (4 atoms, 14×14×14 k-mesh): 2.7 min on 4 vCPUs (AMD EPYC 9R45).", "The learned potential PET-OMat, first guess at the structure, which DFT may not use (4 atoms): 9 s on 4 vCPUs (Intel Xeon).", "r²SCAN single point, 7 runs (spin-polarised): from 3 s (4 atoms, 1,024 k-points, light settings) to 16 s (8 atoms, 720 k-points) on 4 vCPUs, summing to 71 s.", "r²SCAN single point, 5 runs (spin-polarised): from 13 s (16 atoms, 256 k-points, light settings) to 9.1 min (64 atoms, 5×5×5 k-mesh) on 16 vCPUs (AMD EPYC), summing to 10 min.", "r²SCAN relaxation (4 atoms, 9×9×9 k-mesh, spin-polarised, 5 steps): 10 s on 4 vCPUs (Intel Xeon).", "r²SCAN relaxation, 7 runs (spin-polarised): from 7 s (4 atoms, 15×15×15 k-mesh, 4 steps) to 6.5 min (64 atoms, 48 k-points, 6 steps) on 16 vCPUs (AMD EPYC), summing to 8.4 min.", "r²SCAN single point with band energies (4 atoms, 15×15×15 k-mesh, bands at 132 k-points, spin-polarised): 25 s on 4 vCPUs (Intel Xeon).", "The learned potential PET-OMat, relaxations of the shaken end members, with the choice of their supercell (64 atoms): 46 s on 4 vCPUs (Intel Xeon).", "icet and the learned potential PET-OMat, search for a special quasirandom structure, and its relaxation to start DFT from (64 atoms): 22 s on 4 vCPUs (Intel Xeon).", "Together these used 6.1 vCPU-hours.", "Of these, the runs added for a random alloy's supercell (methods run: r²SCAN, a learned potential) used 5.9 vCPU-hours.", "A calculation may also rest on runs that weren't added for it.", "Its runs, timed or not, include those on its pure end members."]}}